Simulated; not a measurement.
{"formula": "RhPdZnAl", "space_group": "P4mm", "property": "pair of antisites", "of": {"defect": "Al and Zn on each other's sites", "charge": 0}, "method": {"name": "r²SCAN supercell, relaxed in a fixed cell", "program": "dft", "known_error": "It wasn't checked against measurement; in our tests larger cells changed it by up to 0.52 eV, and may change it by more where the two atoms aren't neighbours or leave their sites."}, "notes": ["Two nearby atoms of unlike elements, from among Al, Pd, Rh and Zn, were exchanged in a supercell of 64 atoms that repeats every 10.4 Å, and all atoms were relaxed in the fixed cell."], "values": {"energy_to_exchange_two_nearby_atoms_eV": 0.14}, "structure": {"cell": {"a": 3.022, "c": 5.955}, "sites": [["Rh", "1a", 0, 0, 0], ["Pd", "1a", 0, 0, 0.4887], ["Zn", "1b", 0.5, 0.5, 0.7481], ["Al", "1b", 0.5, 0.5, 0.2322]], "relaxed_in": "r²SCAN", "starting_structure": "a calculated one from the Alexandria database"}, "ground_state": {"method": "r²SCAN", "program": "dft", "energy_above_hull_meV_per_atom": 54, "magnetic_order": "none"}, "notes_on_the_results": {"notes": ["The cheapest pair is Al–Zn (2.88 Å), whose exchange takes 0.14 eV.", "The mean distance to the atoms that were nearest to each site goes from 2.59 to 2.61 Å with Zn on Al's site (4 Rh and 4 Pd) and from 2.65 to 2.63 Å with Al on Zn's site (4 Rh, 4 Pd and 1 Zn, which end at 2.56 to 2.88 Å).", "A learned potential (PET-OMat) gave DFT its first guesses, and found no other low minimum by pushing the atoms around this pair, leaving aside any in which it goes back. Also relaxed: Al–Zn (3.07 Å), 0.02 eV higher; Pd–Rh (2.91 Å), 0.05 eV higher; Pd–Rh (3.04 Å), 0.05 eV higher. Further pairs were relaxed only with that potential, which puts Pd–Zn (2.64 Å), Al–Pd (2.63 Å), Rh–Zn (2.61 Å) and Al–Rh (2.54 Å) higher, though it can misrank them."]}, "run_times": {"this_property": ["The learned potential PET-OMat, relaxations of a supercell with an antisite pair (64 atoms, 8 defect positions): 23 s on 16 vCPUs (AMD EPYC).", "r²SCAN relaxation in a fixed cell, 5 runs (64 atoms, 3×3×3 k-mesh, 3 steps): 20 to 94 s each on 16 vCPUs, summing to 5.2 min.", "r²SCAN single point, 12 runs (64 atoms): from 33 s (3×3×3 k-mesh, spin-polarised) to 3.7 min (192 k-points) on 16 vCPUs, summing to 20 min.", "r²SCAN single point, 2 runs (4 atoms): 5 s (432 k-points) and 27 s (3,072 k-points) on 4 vCPUs (Intel Xeon).", "Together these used 6.7 vCPU-hours.", "Its runs, timed or not, include those on the perfect crystal."]}}